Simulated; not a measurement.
{"formula": "La3Ce2NpN6", "space_group": "C2/m", "property": "band gap", "method": {"name": "HSE06, without phonons or spin–orbit coupling", "program": "dft", "known_error": "In our tests HSE06 left no gap in two magnets that are measured to have one of about 1 eV or more."}, "notes": ["The calculation keeps the crystal's symmetry, so it could miss a gap that needs orbitals or charges to order, or atoms to pair.", "The remaining notes are on the crystal's structure and ground state.", "r²SCAN leaves the 4f electron of trivalent Ce at the Fermi level, which can make an insulator a metal. A partly filled 4f shell has several states in r²SCAN, and a calculation can end in one that is up to 0.1 eV per atom above the lowest.", "A partly filled 5f shell has several states in r²SCAN, and a calculation can end in one that is up to 0.1 eV per atom above the lowest, with another gap and another ranking of the magnetic orders. In our tests, r²SCAN's volumes for metals with moments on uranium, plutonium or americium ran from 6% too small to 15% too large.", "The ground state's moments on neptunium are the spins alone, without the orbital moments that spin–orbit coupling brings. The real moments on neptunium, and their order, may be quite different, and in many such metals they vanish.", "DFT can miss strong correlation in the 5f bands of neptunium, so the real states at the Fermi level may be quite different.", "r²SCAN can give a metal moments that are too large, or that the real one lacks, and can choose the wrong order."], "values": {"band_gap_eV": 0.0}, "structure": {"cell": {"a": 6.292, "b": 10.891, "c": 6.334, "beta": 109.34}, "sites": [["La", "2a", 0, 0, 0], ["La", "4g", 0, 0.3325, 0], ["Ce", "4h", 0, 0.1666, 0.5], ["Np", "2d", 0, 0.5, 0.5], ["N", "4i", 0.2537, 0, 0.7288], ["N", "8j", 0.236, 0.3389, 0.7249]], "relaxed_in": "r²SCAN", "starting_structure": "a calculated one from the Alexandria database"}, "ground_state": {"method": "r²SCAN", "program": "dft", "energy_above_hull_meV_per_atom": 0, "band_gap_eV": 0.0, "band_gap_with_spin_orbit_eV": 0.0, "magnetic_order": "antiferromagnetic"}, "run_times": {"this_property": ["HSE06 single point with band energies, 3 runs (24 atoms, 45 k-points, bands at 11 k-points, spin-polarised): 2.2 to 3.0 h each on 32 vCPUs (AMD EPYC), summing to 7.8 h.", "PBEsol+U single point, with its SCF unconverged (24 atoms, 9 k-points, spin-polarised): 37 s on 4 vCPUs (AMD EPYC).", "PBEsol+U single point, 3 runs (24 atoms, 9 k-points, spin-polarised): 12 s to 3.6 min each on 4 vCPUs (AMD EPYC), summing to 4.1 min.", "PBEsol+U search for the lowest filling of the orbitals (24 atoms, 9 k-points, spin-polarised, light settings): 76 s on 4 vCPUs (AMD EPYC).", "Together these used 249 vCPU-hours."]}}